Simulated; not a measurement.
{"property": "capture of carriers at a defect's level", "host": "α-Al₂O₃", "formula": "Al2O3", "space_group": "R-3c", "defect": "a vacancy of O", "symbol": "v_O", "level": "(+2/+1)", "series": ["Capture at the levels of v_O in α-Al₂O₃", "Capture at the (+2/+1) level of v_O in α-Al₂O₃, alone and with a neighbouring defect", "Capture at the (+2/+1) level of defects on a site of O in α-Al₂O₃", "Capture at the (+2/+1) level of a vacancy on an anion's site, in several hosts"], "method": "Every value is calculated by DFT, and not measured, in our plane-wave PAW DFT code. Each is under its method's name: the screened hybrid HSE06; DD-r²SCAN, which is r²SCAN with a share of 1/ε∞ = 0.322 of unscreened exact exchange; the middle-range hybrid HISS; or plain r²SCAN, whose gap is too narrow. The cell has 190 sites, on r²SCAN's lattice, with one mean-value k-point and smooth cutoffs centred on 510 eV (HSE06 and HISS) and 540 eV (DD-r²SCAN and r²SCAN). Each charge's start came from a search of many sites, shapes and spins in r²SCAN and HSE06, on an earlier build. HSE06 relaxed those starts. To find two states that a downhill path joins, one charge's structure is then given the other charge and relaxed. Each method relaxed both states at those spins, and followed each along the line through the minima, with closed shells kept unpolarised. Lower electronic states were searched for at both minima's structures, and not at the other points. The points take a looser SCF tolerance than the default, which moved a test's energy by under 0.2 meV. Where the carrier leaves its orbital on the defect, the difference of the two curves is extended as a straight line. Levels have Kumagai and Oba's correction (Phys. Rev. B 89, 195205), and count from that method's own band edges. The ions beyond the cell are added, as a second vibration that a point charge displaces, to the relaxation energies, Huang–Rhys factors, light, barriers and cross-sections. Cross-sections follow Alkauskas, Yan and Van de Walle (Phys. Rev. B 90, 075202), on each method's anharmonic curves. All take HSE06's electron–phonon coupling with the bands within 26 meV of the edge, uncorrected for the cell's charge, and a point charge's Sommerfeld factor at HSE06's harmonic mean mass. That analysis is by our own code. There is no spin–orbit coupling, dispersion term, vibrational entropy or narrowing of the gap by vibrations.", "lab_check": {"result": "This kind missed most of the marks that were set before it was compared with measurements. Only its levels passed. The figures are HSE06's, mostly for Si, Ge and GaN, and no gate oxide or silicon nitride was checked.", "levels": "Passed in HSE06 and DD-r²SCAN, and missed in the other two. 55 of 57 were found, and missed by 0.13 eV on average (10% of the gap), and by up to 0.67. DD-r²SCAN's missed by 0.13, HISS's by 0.18 and r²SCAN's by 0.28. Differences within a host missed by 0.14 eV, which is 90% of their mean size, though those over 0.2 eV had the right sign in 93% of pairs. The only three in oxides (Ga₂O₃ and ZnO) were all about 0.4 eV too shallow (34 to 71% of their depth). HSE06's gaps of GaN and AlN are 8% too narrow, and the other hybrids' 5 to 16% too wide. Oxides' gaps may be further off.", "relaxation_energies": "Missed. 20 were too large by 0.17 eV on average (53% of the measured mean), as an offset and not a factor, and the other hybrids' were larger still. In GaN about 0.07 eV of that comes from how the measured ones are defined. Changes within a host were good to 28%, and those over 0.1 eV had the right sign in 96% of pairs. Ten phonon energies were 37% too low, largely as they leave out the ions beyond the cell.", "light": "Missed. All 16 energies were too low, by 0.45 eV on average (17%; DD-r²SCAN's missed by 12% and HISS's by 11%) and by up to 1.3 in ZnO, though changes over 0.2 eV within a host all had the right sign. Ten widths in GaN were within 11% on average, but their order was unreliable.", "cross_sections": "Missed badly. 30 of 44 got a value. The 16 that release under three times their relaxation energy were off by a median factor of 10, and by up to 10⁵. The other 14 were off by a median factor of about 6,000, and by up to 10¹⁰ or more, nearly all too low, as were all 7 at attractive centres.", "barriers": "Missed. The cross-sections' own had a value for only 11, which missed by 0.02 eV on average, or as much as their size. Of the 16 classical barriers on the curves, 8 were under 0.1 eV, and the rest were 0.12 to 2.3 eV. So a high barrier or a small cross-section here doesn't show that the real capture is slow."}, "known_error": "A random sample, of 69 levels of 25 defects, was repeated in HSE06 in a cell about twice as large, at one k-point. In gaps over 2 eV the levels moved by 0.3% of the gap on average, the relaxation energies by 1.5% of their mean and the barriers by 5% of theirs. In narrower gaps those were 1.3%, 7% and 27%, the last mostly in a few cases. Cross-sections typically moved under twofold, but at worst by over 10⁵ (in Ge). By the later, fuller set of those repeats, about one in nine distances between the minima, and one in seven Huang–Rhys factors, moved by 10% or more. Searching 26 crossings in all coordinates changed their barriers by about 20% of their mean, and lowered 5 by over 0.1 eV. In a small cell, VASP's HSE06 repeated 172 sums of the two relaxation energies to 0.3% of their mean in the wider gaps, and to 0.5% in the narrower. In one more it ended in another electronic state, and was 55% higher. A barrier that rests on an extended curve is rough. Searching 61 defects again, with three times the random moves, found a lower state at 7 of their 183 stable charges (4%).", "definitions": "Q is the mass-weighted distance along the straight line from the higher charge's minimum (x = 0) to the lower's (x = 1). A charge's relaxation energy is its energy at the other's structure above its own minimum. Its phonon energy is from the cell's curvature along Q about that minimum, and its Huang–Rhys factor counts the phonons in its relaxation. A barrier on the curves is the least classical energy at which the two states meet, with the carrier at its band's edge. Tunnelling or a crossing off the line can make a real activation energy far lower, and a repulsive centre's field adds to it. Marcus's is (released − λ)²/4λ, for the mean relaxation energy λ, where the two are within twofold. A capture is inverted if it releases more than the final charge's relaxation energy. Light's energies are vertical ones, between the level and that band's edge. They're given where they lie in the gap and both charges keep the carrier on the defect, and don't show that it glows. A width is at half height, for a Gaussian. It takes one vibration along the line for all those in the cell, and so is narrower than they would give wherever soft and stiff ones both take part. A cross-section is for direct capture by many phonons alone, into one final structure, and is the coefficient over √(3kT/m), with the density-of-states mass. It leaves out capture through excited or hydrogen-like states, other vibrations, Auger capture and light, so a real one can be far larger. The carrier is taken to be in its band, though many oxides trap holes by themselves. A host's atom between the sites, with an empty site beside it, has sometimes just swung aside by about 1 Å, with its bonds whole. A small v is a vacancy.", "band_gap_eV": {"HSE06": 8.11, "DD-r²SCAN": 10.15, "HISS": 9.45, "r²SCAN": 7.15}, "level_above_valence_band_eV": {"HSE06": 3.48, "DD-r²SCAN": 4.54, "HISS": 4.19, "r²SCAN": 2.62}, "distance_between_the_minima_u½Å": {"HSE06": 1.82, "DD-r²SCAN": 1.81, "HISS": 1.83, "r²SCAN": 1.8}, "longest_move_of_an_atom_Å": {"HSE06": 0.18, "DD-r²SCAN": 0.18, "HISS": 0.18, "r²SCAN": 0.18}, "part_of_each_relaxation_energy_from_ions_beyond_the_cell_eV": 0.39, "states": [{"charge": 2, "net_spin_μB": 0, "structure_in_HSE06": "A 4-fold site of O is empty.", "relaxation_energy_eV": {"HSE06": 1.56, "DD-r²SCAN": 1.64, "HISS": 1.66, "r²SCAN": 1.52}, "phonon_energy_meV": {"HSE06": 55, "DD-r²SCAN": 57, "HISS": 56, "r²SCAN": 54}, "Huang_Rhys_factor": {"HSE06": 25.0, "DD-r²SCAN": 26.0, "HISS": 26.0, "r²SCAN": 24.0}}, {"charge": 1, "net_spin_μB": 1, "structure_in_HSE06": "A 4-fold site of O is empty.", "relaxation_energy_eV": {"HSE06": 1.56, "DD-r²SCAN": 1.62, "HISS": 1.64, "r²SCAN": 1.54}, "phonon_energy_meV": {"HSE06": 55, "DD-r²SCAN": 57, "HISS": 56, "r²SCAN": 55}, "Huang_Rhys_factor": {"HSE06": 25.0, "DD-r²SCAN": 25.0, "HISS": 26.0, "r²SCAN": 24.0}}], "electron_capture": {"reaction": "v_O(+2) + e⁻ → v_O(+1)", "centre": "attractive", "energy_released_eV": {"HSE06": 4.63, "DD-r²SCAN": 5.61, "HISS": 5.26, "r²SCAN": 4.53}, "barrier_rests_on_an_extended_curve_in": "DD-r²SCAN and HISS", "barrier_on_the_curves_eV": {"DD-r²SCAN": "over 2.5"}, "Marcus's_barrier_eV": {"HSE06": 1.52, "DD-r²SCAN": 2.43, "HISS": 1.97, "r²SCAN": 1.47}, "emitted_light_eV": {"HSE06": 3.07, "DD-r²SCAN": 3.99, "HISS": 3.61, "r²SCAN": 2.99}, "its_width_at_0_K_eV": {"HSE06": 0.76, "DD-r²SCAN": 0.78, "HISS": 0.78, "r²SCAN": 0.76}, "absorbed_light_that_frees_the_carrier_eV": {"HSE06": 6.19, "DD-r²SCAN": 7.25, "HISS": 6.92, "r²SCAN": 6.05}, "doubts_on_the_cross_section": "An attractive centre often captures much faster through its hydrogen-like states.", "direct_multiphonon_cross_section_at_300_K_cm²": {"HSE06": 7.2e-24, "DD-r²SCAN": "under 1e-24", "HISS": "under 1e-24", "r²SCAN": 2e-23}, "in_HSE06": {"coupling_eV_per_u½Å": 0.14, "coupling_taken_at": "v_O(+1)", "Sommerfeld_factor_at_300_K": 20.0, "coefficient_at_300_K_cm³_per_s": 1.4e-16, "cross_section_cm²": {"150 K": 2.4e-24, "450 K": 6.6e-23}, "its_activation_energy_near_300_K_eV": 0.1}}, "hole_capture": {"reaction": "v_O(+1) + h⁺ → v_O(+2)", "centre": "repulsive", "energy_released_eV": {"HSE06": 3.48, "DD-r²SCAN": 4.54, "HISS": 4.19, "r²SCAN": 2.62}, "Marcus's_barrier_eV": {"HSE06": 0.59, "DD-r²SCAN": 1.3, "HISS": 0.98, "r²SCAN": 0.19}, "emitted_light_eV": {"HSE06": 1.92, "DD-r²SCAN": 2.9, "HISS": 2.53, "r²SCAN": 1.1}, "its_width_at_0_K_eV": {"HSE06": 0.76, "DD-r²SCAN": 0.79, "HISS": 0.79, "r²SCAN": 0.75}, "absorbed_light_that_frees_the_carrier_eV": {"HSE06": 5.04, "DD-r²SCAN": 6.16, "HISS": 5.83, "r²SCAN": 4.16}, "doubts_on_the_cross_section": "The coupling along the line is very weak, as it is where symmetry forbids it, so other vibrations, or a band just past the edge, may carry the capture.", "direct_multiphonon_cross_section_at_300_K_cm²": {"HSE06": "under 1e-24", "DD-r²SCAN": "under 1e-24", "HISS": "under 1e-24", "r²SCAN": 1.2e-23}, "in_HSE06": {"coupling_eV_per_u½Å": 0.0003, "coupling_taken_at": "v_O(+2)", "Sommerfeld_factor_at_300_K": 0.0013}}, "agreement_between_methods": {"the_level_lies": {"in the gap's lower half": "HSE06, DD-r²SCAN, HISS and r²SCAN"}, "the_lower_barrier_on_the_curves_is": {"the hole's": "HSE06, DD-r²SCAN, HISS and r²SCAN"}, "the_electron's_capture_is": {"inverted": "HSE06, DD-r²SCAN, HISS and r²SCAN"}, "the_hole's_capture_is": {"inverted": "HSE06, DD-r²SCAN, HISS and r²SCAN"}, "range_of_λ_among_the_hybrids_as_percent_of_its_mean": 6}, "atoms_in_HSE06": {"orbital_that_takes_the_carrier": "By Löwdin's projections at x = 0.5 and one k-point, which can make like atoms differ, it has 20% on Al4 (mostly p), 20% on Al2 (mostly p), 10% on Al1 (mostly p) and 10% on Al3 (mostly p), and 1% on the half of the atoms that is furthest from the defect.", "bonds_and_near_distances_that_change_most_Å_from_+2_to_+1": ["Al4–Al2 3.748 → 3.430", "Al3–Al2 3.956 → 3.710", "Al4–Al1 3.953 → 3.709", "Al4–O6 1.779 → 1.876", "O5–Al2 1.779 → 1.876", "Al8–O4 2.081 → 2.023", "Al5–O1 1.973 → 1.918", "O2–Al6 1.973 → 1.918", "Al7–O3 2.076 → 2.022"], "shortest_distances_between_a_vacancy's_neighbours_Å": ["Al–Al 2.90 → 2.78 (2.65 in the perfect crystal)", "Al–Al 3.12 → 2.94 (2.79 in the perfect crystal)", "Al–Al 3.12 → 2.94 (2.79 in the perfect crystal)", "Al–Al 3.75 → 3.43 (3.22 in the perfect crystal)", "Al–Al 3.95 → 3.71 (3.50 in the perfect crystal)", "Al–Al 3.96 → 3.71 (3.50 in the perfect crystal)"], "columns": "atom | place at x = 0, in Å from the defect's middle | move to x = 1, in Å | moments at x = 0 and 1, in μB", "nearest_atoms": ["Al1 | 1.59 0.01 -1.45 | -0.06 -0.01 0.06 | 0.00 0.11", "Al2 | -1.07 1.58 -1.00 | 0.09 -0.13 0.09 | 0.00 0.19", "Al3 | 1.59 -0.02 1.45 | -0.06 0.01 -0.06 | 0.00 0.11", "Al4 | -1.06 -1.58 1.00 | 0.09 0.13 -0.09 | 0.00 0.19", "O1 | 2.09 1.20 -0.01 | 0.04 0.03 0.01 | 0.00 0.03", "O2 | 2.09 -1.20 0.01 | 0.04 -0.03 -0.01 | 0.00 0.03", "O3 | 0.69 -1.43 -2.10 | 0.02 -0.03 -0.03 | 0.00 0.02", "O4 | 0.70 1.42 2.10 | 0.02 0.03 0.03 | 0.00 0.02", "O5 | -1.67 2.72 -2.23 | 0.01 -0.06 0.05 | 0.00 0.00", "O6 | -1.66 -2.72 2.23 | 0.01 0.06 -0.05 | 0.00 0.00", "Al5 | 3.87 1.38 -0.85 | -0.01 0.00 0.00 | 0.00 0.00", "Al6 | 3.87 -1.39 0.85 | -0.02 0.01 0.00 | 0.00 0.00", "Al7 | 1.46 -2.75 -3.50 | 0.00 0.00 0.00 | 0.00 0.00", "Al8 | 1.47 2.76 3.50 | -0.01 -0.01 -0.01 | 0.00 0.00"]}, "curves_in_HSE06": {"columns": "x | Q in u½Å | the cell's energy in eV above its own minimum, of v_O(+2) | of v_O(+1). Brackets mark a point that the curve leaves out, as one charge's electrons are changing their state there or before it, and a dash one that wasn't obtained.", "points": ["-1.47 | -2.68 | 2.603 | (6.606)", "-1.08 | -1.97 | 1.402 | 4.864", "-0.71 | -1.30 | 0.603 | 3.350", "-0.35 | -0.63 | 0.141 | 2.097", "0.00 | 0.00 | 0.000 | 1.168", "0.25 | 0.45 | 0.074 | 0.661", "0.50 | 0.91 | 0.293 | 0.296", "0.75 | 1.36 | 0.657 | 0.074", "1.00 | 1.82 | 1.162 | 0.000", "1.34 | 2.44 | 2.078 | 0.142", "1.70 | 3.10 | 3.305 | 0.603", "2.07 | 3.76 | 4.795 | 1.402", "2.45 | 4.46 | 6.534 | 2.599"]}, "host_crystal": {"primitive_cell_Å": ["-4.7596 0.0000 0.0000", "2.3798 -4.1219 0.0000", "-2.3798 1.3740 4.3321"], "supercell_matrix": [[-2, -3, -1], [0, 2, -1], [3, 0, -1]], "nearest_image_Å": 12.7, "means_over_directions_in_r²SCAN": {"optical_permittivity": 3.1, "static_permittivity": 10.1, "mean_longitudinal_optical_phonon_meV": 108}, "masses_of_one_band_and_valley_in_HSE06": {"electron": {"density_of_states": 0.38, "harmonic_mean": 0.38}, "hole": {"density_of_states": 2.1, "harmonic_mean": 0.9}}}, "run_times": ["HSE06 relaxation and search for lower electronic states in our DFT code, 3 runs (189 atoms): 20 to 22 s each on one H200.", "HSE06 in our DFT code: both charges' relaxations, the points of both curves, and the searches for lower electronic states (189 atoms): 115 s on one H200.", "HSE06 relaxation of the perfect supercell, and band edges in the primitive cell, in our DFT code (190 atoms): 22 s on one H200.", "HSE06 electron–phonon couplings with the band edges in our DFT code (189 atoms): 94 s on one H200.", "DD-r²SCAN in our DFT code: both charges' relaxations, the points of both curves, and the searches for lower electronic states (189 atoms): 160 s on one H200.", "DD-r²SCAN relaxation of the perfect supercell, and band edges in the primitive cell, in our DFT code (190 atoms): 14 s on one H200.", "HISS in our DFT code: both charges' relaxations, the points of both curves, and the searches for lower electronic states (189 atoms): 171 s on one H200.", "HISS relaxation of the perfect supercell, and band edges in the primitive cell, in our DFT code (190 atoms): 28 s on one H200.", "r²SCAN in our DFT code: both charges' relaxations, the points of both curves, and the searches for lower electronic states (189 atoms): 516 s on 32 vCPUs (AMD EPYC).", "r²SCAN relaxation of the perfect supercell, and band edges in the primitive cell, in our DFT code (190 atoms): 12 s on 32 vCPUs (AMD EPYC)."]}